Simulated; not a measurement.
{"series": "CH2CNH* → CHCNH* + H*, on the clean faces of conductors", "what_changes": "the face", "about": "These values are gathered from the members' own records, and the series may have further members that aren't given here. A pair of members is compared in the methods that have both. The methods disagree on it if two put it in opposite orders, each by more than any stated margin, and it's otherwise too close to tell if one is within that margin. Signs are counted likewise. A percentage is null where the mean size is within the margin. Agreement between methods doesn't show that they're right.", "quantities": [{"quantity": "the reaction's energy, in eV", "methods_and_checks": ["Plane-wave PAW DFT. rev-vdW-DF2 made the structures and vibrations, from starts that learned potentials proposed, and r²SCAN+rVV10, optB88-vdW and RPBE are single points on those structures. optB88-vdW is close kin to rev-vdW-DF2, so their agreement shows little, and RPBE has no dispersion, so it binds large fragments too weakly. A star marks what is adsorbed. Each fragment is alone in its cell on a clean face, where a film that grows is crowded and rough. Energies are electronic, with no zero-point energy unless they say so. Against 9 binding energies of H, O and small molecules on Ru, Rh and Ir, derived from measurements, the mean absolute error was 0.33 eV (29% of the mean size) in rev-vdW-DF2, 0.49 (43%) in r²SCAN+rVV10, 0.33 (29%) in optB88-vdW and 0.29 (25%) in RPBE. In rev-vdW-DF2, all of them were too strong. RPBE's error is mostly that of NH₃ and two alkanes, which it binds too weakly or not at all. In rev-vdW-DF2, 7 differences between them of over 0.2 eV (0.61 on average) were 25% off, and 100% had the right sign. So rev-vdW-DF2 missed our pass mark (0.2 eV and 25%, with differences under 50% off and 85% right in sign). Trends between faces are barely tested. No measured case had a halogen, a precursor or a large ligand, or was on Mo or a compound."], "members": [{"member": "Pt(111)", "rev-vdW-DF2": 0.04, "r²SCAN+rVV10": 0.07, "optB88-vdW": 0.07, "RPBE": -0.11}, {"member": "Rh(111)", "rev-vdW-DF2": 0.16, "r²SCAN+rVV10": 0.12, "optB88-vdW": 0.22, "RPBE": 0.17}], "agreement": {"margin": 0.05, "all methods but RPBE": {"on_each_member's_sign": {"agree": 1, "disagree": 0, "too_close_to_tell": 1}, "on_each_pair's_order": {"agree": 0, "disagree": 0, "too_close_to_tell": 1}}, "all methods": {"on_each_member's_sign": {"agree": 1, "disagree": 1}, "on_each_pair's_order": {"agree": 0, "disagree": 0, "too_close_to_tell": 1}}, "r²SCAN+rVV10 against rev-vdW-DF2": {"on_each_member's_sign": {"agree": 1, "disagree": 0, "too_close_to_tell": 1}, "on_each_pair's_order": {"agree": 0, "disagree": 0, "too_close_to_tell": 1}, "mean_difference": -0.005, "mean_absolute_difference_as_percent_of_the_mean_size": 35.0, "mean_absolute_difference_in_changes_between_members_as_percent_of_their_mean_size": 58.3}, "optB88-vdW against rev-vdW-DF2": {"on_each_member's_sign": {"agree": 1, "disagree": 0, "too_close_to_tell": 1}, "on_each_pair's_order": {"agree": 1, "disagree": 0}, "mean_difference": 0.045, "mean_absolute_difference_as_percent_of_the_mean_size": 45.0, "mean_absolute_difference_in_changes_between_members_as_percent_of_their_mean_size": 25.0}, "RPBE against rev-vdW-DF2": {"on_each_member's_sign": {"agree": 1, "disagree": 0, "too_close_to_tell": 1}, "on_each_pair's_order": {"agree": 1, "disagree": 0}, "mean_difference": -0.07, "mean_absolute_difference_as_percent_of_the_mean_size": 80.0, "mean_absolute_difference_in_changes_between_members_as_percent_of_their_mean_size": 133.3}}}, {"quantity": "the barrier, as the rise from the reactants to the highest of them, the top and the products, in eV", "methods_and_checks": ["Plane-wave PAW DFT. rev-vdW-DF2 made the structures and vibrations, from starts that learned potentials proposed, and r²SCAN+rVV10, optB88-vdW and RPBE are single points on those structures. optB88-vdW is close kin to rev-vdW-DF2, so their agreement shows little, and RPBE has no dispersion, so it binds large fragments too weakly. A star marks what is adsorbed. Each fragment is alone in its cell on a clean face, where a film that grows is crowded and rough. Energies are electronic, with no zero-point energy unless they say so. Against 15 barriers of small molecules on Ru, Rh, Ir and NiAl, derived from measurements (three are those of functionals that match molecular beams, one of them RPBE), the mean absolute error was 0.41 eV (46% of the mean size) in rev-vdW-DF2, 0.50 (55%) in r²SCAN+rVV10, 0.35 (39%) in optB88-vdW and 0.16 (18%) in RPBE. On average rev-vdW-DF2 put the 7 from the gas 0.56 eV (77%) too low, the 5 splittings on the surface 0.29 eV (31%) too low and the 3 recombinations 0.28 eV (22%) too high. In rev-vdW-DF2, 29 differences between them of over 0.2 eV (0.87 on average) were 58% off, and 86% had the right sign. So rev-vdW-DF2 missed our pass mark (0.2 eV and 25%, with differences under 50% off and 85% right in sign). RPBE met it. Trends between faces are barely tested. No measured case had a halogen, a precursor or a large ligand, or was on Mo or a silicide."], "members": [{"member": "Pt(111)", "rev-vdW-DF2": 0.79, "r²SCAN+rVV10": 0.86, "optB88-vdW": 0.81, "RPBE": 0.64}, {"member": "Rh(111)", "rev-vdW-DF2": 0.72, "r²SCAN+rVV10": 0.72, "optB88-vdW": 0.79, "RPBE": 0.74}], "agreement": {"margin": 0.05, "all methods but RPBE": {"on_each_member's_sign": {"agree": 2, "disagree": 0}, "on_each_pair's_order": {"agree": 0, "disagree": 0, "too_close_to_tell": 1}}, "all methods": {"on_each_member's_sign": {"agree": 2, "disagree": 0}, "on_each_pair's_order": {"agree": 0, "disagree": 1}}, "r²SCAN+rVV10 against rev-vdW-DF2": {"on_each_member's_sign": {"agree": 2, "disagree": 0}, "on_each_pair's_order": {"agree": 1, "disagree": 0}, "mean_difference": 0.035, "mean_absolute_difference_as_percent_of_the_mean_size": 4.6, "mean_absolute_difference_in_changes_between_members_as_percent_of_their_mean_size": 100.0}, "optB88-vdW against rev-vdW-DF2": {"on_each_member's_sign": {"agree": 2, "disagree": 0}, "on_each_pair's_order": {"agree": 0, "disagree": 0, "too_close_to_tell": 1}, "mean_difference": 0.045, "mean_absolute_difference_as_percent_of_the_mean_size": 6.0, "mean_absolute_difference_in_changes_between_members_as_percent_of_their_mean_size": 71.4}, "RPBE against rev-vdW-DF2": {"on_each_member's_sign": {"agree": 2, "disagree": 0}, "on_each_pair's_order": {"agree": 0, "disagree": 1}, "mean_difference": -0.065, "mean_absolute_difference_as_percent_of_the_mean_size": 11.3, "mean_absolute_difference_in_changes_between_members_as_percent_of_their_mean_size": 242.9}}}]}